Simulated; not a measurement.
{"film": "amorphous In₂O₃", "defect": "one added H", "method": "Plane-wave PAW DFT in VASP 6.6.1, with the potentials In_d, Ga_d_GW, Zn, O and H, at 450 eV, in a periodic amorphous cell of about 72 metal atoms, made self-consistent at the one k-point (¼, ¼, ¼). Each run begins with a rough one in PBEsol, which in a charged cell gives a BRMIX warning, as it starts from neutral atoms. Every run is a single point at a structure that r²SCAN relaxed in our DFT code, in a cell that a learned potential had quenched. A defect's structure is a minimum from a search about one site. It needn't be the lowest there, nor its charge the stable one. The cell has one defect for about 100 O, and a uniform background cancels any charge. Its O are matched to the perfect film's by the least movement, which also names any vacant site, and a distance from the defect is from the nearest of that site and its H. r²SCAN and LAK are meta-GGAs, and HSE06 is a screened hybrid. A shift is a core electron's binding energy, as XPS sees it, less its element's mean in the perfect cell. An initial-state shift has no hole, and is that of the depth of r²SCAN's 1s level, for the metals too. A shift with the hole comes from the cost in total energy of taking an electron from one atom's O 1s, In 3d, Ga 2p or Zn 2p shell and out of the cell, while the valence electrons relax, without spin, and the atoms and the other core electrons are held. That cost less the 1s level's depth is set against its mean over eight O, or two atoms of that metal, drawn at random from the perfect cell, and the difference is added to the initial-state shift. A defect's cell is aligned with the perfect one on the levels of the half of the atoms that lie furthest from the defect. The atoms described are any hydroxyl's O, the nearest metal to any H on metal and, where electrons are trapped, the nearby metal or pair of metals whose spheres gain most s electrons in r²SCAN. Beside an H, those must also match the metals that hold the electrons in our DFT code. If that leaves no O or no metal, the most changed one is added, which is that within 4 Å whose 1s level the defect moves most, up or down. In, Ga and Zn count as bonded to O within 2.65, 2.35 and 2.5 Å, and to H within 2.45, 2.2 and 2.25, and H to O within 1.3.", "film's_making": "The film is modelled by 7 cubic, periodic and stoichiometric cells of 180 atoms, with no surface and no hydrogen of their own. A learned potential cooled each from a melt, at 30 K/ps from 1,900 to 700 K, at no pressure. Most compositions were cooled more slowly, but those like this one then tend to crystallise. 5 more of this film's cells were dropped for beginning to crystallise. r²SCAN relaxed the cells to zero pressure, though a cube keeps a shear stress of about 1 GPa, and aged them: it put a vacancy (neutral, and +2) or a proton at each O, or a hydride beside each metal atom, relaxed, undid that and relaxed again, and kept any form that was over 0.04 eV lower with no O–O or metal–metal bond. A wider search can still find lower ones. A sputtered or ALD film isn't made so, and its structure may differ.", "known_errors": "An initial-state shift can have the wrong sign beside a defect: in our first 450 or so defects, r²SCAN's hole added 0.4 to 1.0 eV at a hydroxyl, and took 0.3 to 1.0 eV from a metal with trapped electrons, 0.2 ± 0.1 from a hydride's metal and 0.1 ± 0.2 from an O beside a vacancy. Beside a charged defect that was alone, with no free carriers, the shifts would be roughly 0.2 eV higher for each positive charge and lower for each negative one, which can be 100% of them, and that isn't added. The few drawn atoms leave the zero of the shifts with a hole unsure by about 0.04 eV, or 8% of a shift of 0.5 eV. In five defects' cells, a cutoff of 600 eV or four k-points moved r²SCAN's shifts by at most 0.01 eV, or 2% of their mean size. Between gases, such shifts were within about 5% of those of PySCF with all electrons, though each metal had only two or three gases. No larger cell was tried, and no second code has repeated a film.", "lab_check": "Against hydroxyls' measured O 1s shifts in eight crystalline hydroxides and oxyhydroxides, r²SCAN's were 14% (0.16 eV) off on average, mostly too small, which passes our bar of 25%. LAK's and HSE06's were 12% off. In amorphous InGaZnO₄, ZnGa₂O₄ and ZnAl₂O₄, seven separations of O 1s from a metal's line, less the same in that metal's own oxide, were 92% (0.23 eV) off in r²SCAN, which misses that bar, though the sources themselves scatter by 0.1 to 0.3 eV. The shifts of metal–metal bonds in GaSe and InSe had the right sign and were 33% too small, but are too few for a test. No shift at a vacancy or a hydride was checked.", "series": "XPS shifts: added H atoms in amorphous In₂O₃", "cell": {"name": "cell 2, site 161", "atoms_with_no_defect": "In72 O108", "side_Å": 13.55, "film's_density_g/cm³": 6.77}, "charge": "−1", "hydrogen_is": "a hydroxyl", "atoms_within_4_Å_of_the_defect_or_described_below,_by_their_numbers_in_this_cell,_xyz_in_Å": "H 180: 0.00 0.00 0.00; O 121: 0.47 0.12 0.86; O 124: -0.58 -0.19 -1.95; In 47: -1.24 -0.29 2.28; In 10: 1.62 -1.78 1.17; O 161: 0.69 -2.63 -0.62; O 89: -2.70 -0.33 0.73; O 138: 2.03 0.41 -2.11; In 5: 2.77 1.13 -0.25; O 135: -0.57 -2.34 1.95; In 43: 1.12 -1.62 -2.42; In 27: 0.31 1.50 -2.83; O 172: 3.24 -0.94 0.11; O 105: 1.50 3.15 -0.24; In 64: -2.58 -0.55 -2.36; O 93: -2.19 2.84 0.56; In 62: -1.13 -3.50 0.08; O 106: -2.42 -2.50 -1.39; In 6: -3.54 1.34 -0.21; O 165: 2.97 1.67 1.71; In 60: -0.57 3.84 -0.41; O 90: -0.72 3.13 -2.32; In 18: 1.10 -0.88 -5.19", "about_this_form": ["In r²SCAN this form's highest filled level lies over the conduction edge or within 0.3 eV of it, so in a larger cell the band may take its electrons.", "Its H is bonded as at charge +1, and metals nearby trap the two further electrons. Except in Ga-rich films with no In, such forms nearly always lie over their site's form at +1 in HSE06, even with the Fermi level at the conduction edge.", "The film doesn't go back once this defect is undone, so its changes include a lasting rearrangement."], "atoms": [{"line": "O 1s of atom 121", "is": "a hydroxyl's O", "neighbours_(and_how_many_O_each_metal_has)": "In at 2.24 Å (6 O), In at 2.27 Å (6 O); H at 0.985 Å", "from_the_defect_Å": 0.99, "in_the_perfect_film": "In at 2.10 Å (5 O), In at 2.15 Å (6 O), In at 2.26 Å (6 O)", "moved_from_there_Å": 0.38, "initial-state_shift_in_r²SCAN_eV": 0.71, "of_which_the_change_from_the_perfect_film_eV": 1.16, "shift_with_the_hole_eV": {"r²SCAN": 1.33, "LAK": 1.48, "HSE06": 1.33}}, {"line": "In 3d of atom 43", "is": "a metal with a share of the trapped electrons", "neighbours": "O at 2.11, 2.24, 2.24 and 2.27 Å; nearest metal In at 2.87 Å", "from_the_defect_Å": 3.12, "in_the_perfect_film": "O at 2.02, 2.06, 2.10 and 2.15 Å; nearest metal In at 3.34 Å", "moved_from_there_Å": 0.51, "s_electrons_gained_in_r²SCAN": 0.1, "initial-state_shift_in_r²SCAN_eV": 0.44, "of_which_the_change_from_the_perfect_film_eV": 0.08, "shift_with_the_hole_eV": {"r²SCAN": -0.24, "LAK": -0.28, "HSE06": -0.29}}, {"line": "In 3d of atom 18", "is": "a metal with a share of the trapped electrons", "neighbours": "O at 2.10, 2.12, 2.18 and 2.30 Å; nearest metal In at 2.87 Å", "from_the_defect_Å": 5.38, "in_the_perfect_film": "O at 2.02, 2.03, 2.11, 2.22 and 2.47 Å; nearest metal In at 3.17 Å", "moved_from_there_Å": 0.33, "s_electrons_gained_in_r²SCAN": 0.07, "initial-state_shift_in_r²SCAN_eV": 0.3, "of_which_the_change_from_the_perfect_film_eV": -0.09, "shift_with_the_hole_eV": {"r²SCAN": -0.36, "LAK": -0.4, "HSE06": -0.42}}], "other_atoms_within_4_Å": {"columns": "the atom (and its neighbours), its distance from the defect in Å, its initial-state shift in r²SCAN, and the change in that from the perfect film, in eV", "rows": ["O 124 (In3, was In4) 2.04 -0.38 -0.83", "In 47 (6 O, was 5 O) 2.61 0.21 0.00", "In 10 (6 O) 2.67 0.12 0.29", "O 161 (In4) 2.79 0.34 -0.11", "O 89 (In3) 2.81 -0.24 0.12", "O 138 (In4) 2.95 0.41 -0.38", "In 5 (5 O, was 6 O) 3.00 -0.02 0.22", "O 135 (In4) 3.10 -0.06 0.04", "In 27 (5 O) 3.22 -0.28 -0.34", "O 172 (In3) 3.38 -0.24 -0.35", "O 105 (In4) 3.50 0.28 -0.05", "In 64 (5 O) 3.54 -0.14 -0.41", "O 93 (In4) 3.63 0.07 0.10", "In 62 (6 O) 3.68 0.21 0.06", "O 106 (In4) 3.74 -0.04 -0.27", "In 6 (5 O) 3.79 0.21 0.28", "O 165 (In3) 3.82 -0.19 0.36", "In 60 (6 O) 3.90 -0.32 0.14", "O 90 (In3) 3.96 -0.50 -0.12"]}, "initial-state_shifts_in_r²SCAN_of_the_cell's_107_O_other_than_a_hydroxyl's": {"mean_change_from_the_perfect_film_of_the_11_within_4_Å_eV": -0.14, "greatest_eV": {"here": 0.89, "at_the_same_sites_in_the_perfect_film": 0.89}, "number_over_+0.8_eV": {"here": 1, "at_the_same_sites_in_the_perfect_film": 2}}, "rough_addition_to_the_shifts_beside_the_defect_if_it_were_alone,_with_no_background_or_free_carriers,_as_a_point_charge_in_the_film's_calculated_static_permittivity_eV": -0.16, "mean_seconds_for_one_hole_on_16_vCPUs,_with_the_last_two_starting_from_r²SCAN's_orbitals": {"the start in PBEsol": 250, "r²SCAN": 346, "LAK": 544, "HSE06": 2045}, "run_times": ["r²SCAN ground state, with core levels and field gradients, in VASP, 2 runs (180 to 181 atoms): 562 to 587 s each on 16 vCPUs (AMD EPYC).", "single points with a core hole in r²SCAN, then LAK, then HSE06, in VASP, 3 runs (181 atoms): 2,772 to 3,440 s each on 16 vCPUs (AMD EPYC, Intel Xeon).", "LAK ground state, with core levels and field gradients, in VASP (181 atoms): 852 s on 16 vCPUs (Intel Xeon).", "HSE06 ground state, with core levels and field gradients, in VASP (181 atoms): 2,799 s on 16 vCPUs (Intel Xeon)."]}